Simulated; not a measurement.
{"formula": "Ru4Si3", "space_group": "Pnma", "property": "surface energy and work function", "of": {"face": "(1 0 0)", "termination": "Ru (out of Ru3Si), with Ru (out of Ru3Si) at 0.97 Å, Si at 1.15 Å, half a plane of Ru2Si2 at 1.76 Å, Ru2Si (out of Ru3Si) at 2.62 Å, Ru2Si (out of Ru3Si) at 3.55 Å and Si at 3.74 Å beneath it as cut"}, "method": {"name": "r²SCAN on a slab", "program": "dft", "known_error": "In our r²SCAN tests, work functions were 0.2 eV too low on average and up to 0.7 (37 faces of 16 crystals), and five elements' mean surface energies within 21% of measurement; compounds' are untested."}, "notes": ["The surface stress is rough: in our test on one face of a metal, it went from 0.8 to 1.9 N/m with the mesh and the thickness.", "The cut isn't flat, but goes round some atoms.", "The cut breaks 37.9 Ru–Si (2.41 to 2.95 Å) and 26.2 Ru–Ru (2.63 to 2.91 Å) bonds per nm², for the two new faces together.", "The slab is bare and stoichiometric. A learned potential (PET-OMat) chose its cut and starting positions, from which r²SCAN relaxed it, with its middle held. A reconstruction may have been missed, and no other thickness was tried."], "values": {"surface_energy_J_per_m2": 2.52, "work_function_eV": 4.51, "tensile_surface_stress_averaged_over_directions_N_per_m": 2.8, "outer_atoms_move_out_from_slab_middle_A": {"Ru": -0.17}}, "structure": {"cell": {"a": 5.177, "b": 4.008, "c": 17.13}, "sites": [["Ru", "4c", 0.0094, 0.25, 0.1067], ["Ru", "4c", 0.1733, 0.25, 0.5294], ["Ru", "4c", 0.3414, 0.25, 0.8361], ["Ru", "4c", 0.346, 0.25, 0.2358], ["Si", "4c", 0.0043, 0.25, 0.3965], ["Si", "4c", 0.1506, 0.25, 0.9664], ["Si", "4c", 0.377, 0.25, 0.69]], "relaxed_in": "r²SCAN", "starting_structure": "a calculated one from the Materials Project", "slab": {"atoms": 56, "thickness_A": 10.4, "surface_cell": {"a": 4.01, "b": 17.13, "gamma": 90.0}}}, "ground_state": {"method": "r²SCAN", "program": "dft", "energy_above_hull_meV_per_atom": 11, "magnetic_order": "none"}, "notes_on_the_results": {"notes": ["Another cut of this face gives 2.51 J/m²."]}, "run_times": {"this_property": ["The learned potential PET-OMat, first guess at the structure, which DFT may not use (28 atoms): 10 s on 4 vCPUs (AMD EPYC).", "The learned potential PET-OMat, screening and relaxations of candidate slabs, 4 runs: from 80 s (at most 112 atoms, 1 face) to 4.2 min (at most 112 atoms, 12 faces) on 16 vCPUs (AMD EPYC), summing to 8.4 min.", "r²SCAN relaxation in a fixed cell, 4 runs (cell with vacuum): from 25 s (28 atoms, 63 k-points, 6 steps) to 4.9 min (140 atoms, 14 k-points, 7 steps) on 16 vCPUs (AMD EPYC), summing to 11 min.", "r²SCAN single point, 7 runs: from 37 s (28 atoms, 154 k-points, cell with vacuum) to 3.5 min (140 atoms, 22 k-points, cell with vacuum) on 16 vCPUs (AMD EPYC), summing to 10 min.", "Together these used 8.0 vCPU-hours.", "These runs were for 4 cuts of its faces together."]}}